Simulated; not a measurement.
{"material": "HfO2 with Gd on 6.25% of the cation sites, Sc on 6.25% of the cation sites and compensating vacancies on 3.12% of the O sites, stress-free", "series": ["HfO2 with 2 X on cation sites, 2 Sc on cation sites and 2 anion vacancies, in a cell of 32 formula units, stress-free: the element X changes", "Fluorite oxides with 2 Gd on cation sites, 2 Sc on cation sites and 2 anion vacancies, in a cell of 32 formula units, stress-free: the host changes", "HfO2 with n Gd on cation sites, n Sc on cation sites and n anion vacancies, in a cell of 32 formula units, stress-free: the number n changes"], "method": "Plane-wave PAW DFT in our DFT code, with static nuclei, in a neutral periodic cell of 32 formula units, Hf28Gd2Sc2O62. Structures were searched with the learned potential PET-MAD, which also proposed the steps, and relaxed on r²SCAN+rVV10's forces at the k-point (¼, ¼, ¼). Values in r²SCAN, PBEsol and LDA are each relaxed again in that functional, on its own lattice, and HSE06's are single points on the r²SCAN+rVV10 structures. Energies, gaps and charges are taken on four k-points that include Γ, after a search for lower electronic states, which also tries spin in the main method, and in the others if the gap is narrow. A gap is between the last filled and the first empty level there, a defect's included. The smooth cutoff is centred at 570 eV, or 510 eV in HSE06. The cell's edges are free and its angles held. The polar phase's long axis is a, its polar and spacer layers alternate along b, and its polar axis is c. Space groups are those of the pure oxides. The starting state was tested for a plateau by relaxing its atoms further, towards 0.001 eV/Å, and then its cell if they moved, and any fall of over 0.5 meV per formula unit was kept. The reversed states and any minimum on a route weren't tested so. The cations are in one fixed quasi-random arrangement. The 4f shell of Gd is held in the core. VASP 6.6.1 repeated the r²SCAN+rVV10 points at (¼, ¼, ¼) and 600 eV. Coordinations are Hoppe's effective ones, with their weighted bond lengths. The dopants' and vacancies' sites aren't searched again in the reversed state, so it can differ in energy. Uniform reversal is a climbing elastic band on which the rows of anions along c are held in step, as is the ions' net shift along a and b. The atoms are otherwise free. A barrier is its top over the starting state. That top wasn't tested for a second unstable direction, so a lower way may lie beside it. The polarisation is half the charge that a reversal moves along c, by Berry phases. Those phases, and the images' and the reversed state's energies, are at (¼, ¼, ¼). The steepest slope is the field along c at which the band's own path would run downhill throughout. Nothing is relaxed in a field, so it only estimates the intrinsic coercive field. Real films switch by nuclei and moving walls, at lower fields. The free path holds no atoms, and its barrier depends on the cell's size. It was searched with PET-MAD, on which its way between the saddles rests. The other methods have only the saddle that is highest in the main one.", "known_errors": ["The checks against measurements give mean differences, for r²SCAN+rVV10 unless another method is named. Our marks were set beforehand. A value's is in brackets, and changes between compositions or stresses have to be within 50% of their size, with 80% going the right way.", "The polarisation by the tetragonal route, against spontaneous ones inferred from Y-doped HfO2 films: 12% off on 3 values (mark 20%). This met our marks.", "That polarisation, against √3 times the remanent one of (111) HfO2 films with Ce, Y or Zr: 2.1 times as large on 5 values (mark 20%); the changes are 46% off; 2 of 2 go the right way. This missed our marks. A remanent value counts only the part of a film that is polar and switches.", "The steepest slope of a uniform reversal's energy against its polarisation, on the route where it's least, against the coercive fields along c of (111) HfO2 films with Ce, Y or Zr: 7.7 times as large on 5 values (mark 50%). This missed our marks. Films switch by nuclei and moving walls.", "Barriers have no measured values. Other dopants weren't checked, nor the effects of vacancies or strain.", "VASP's r²SCAN+rVV10 differs by 4% on 22 barriers (of 74 meV per formula unit on average).", "In undoped crystals, on 24 barriers (of 106 meV per formula unit on average), the differences from the RPA are 5% for r²SCAN+rVV10, 7% for r²SCAN, 5% for PBEsol, 9% for LDA and 12% for HSE06.", "The free path is searched twice, the second time harder, and the lower sound one is kept. ", "Our DFT code warns that the Berry phases' mesh is coarse, but 2×2×4 k-points changed 15 polarisations by 0.3% at most.", "Another quasi-random arrangement of the dopants changed 48 uniform barriers by 11% on average, and 37 meV per formula unit at most."], "starting_state": {"r²SCAN+rVV10": {"a_b_c_A": [5.238, 5.036, 5.09], "volume_per_cation_site_A3": 33.57, "by_element": {"Gd": {"coordination": 6.6, "bond_A": 2.308, "bader_charge_e": 2.2}, "Hf": {"coordination": 6.6, "bond_A": 2.125, "bader_charge_e": 2.72}, "Sc": {"coordination": 6.2, "bond_A": 2.122, "bader_charge_e": 2.12}, "O": {"coordination": 3.4, "bond_A": 2.131, "bader_charge_e": -1.37}}, "mean_anion_shifts_from_fluorite_A": {"tetragonal_along_a": 0.32, "polar_along_c": 0.253, "antipolar_along_c": 0.255}}, "gap_eV": {"r²SCAN+rVV10": 4.0, "HSE06": 5.14}}, "uniform_reversal": {"by the tetragonal structure": {"motion": "The threefold oxygens go back through their fluorite sites, and the same layers end polar.", "barrier_meV_per_formula_unit": {"r²SCAN+rVV10": 48.7, "r²SCAN": 50.8, "PBEsol": 44.5, "LDA": 39.0, "HSE06": 45.5, "r²SCAN+rVV10 in VASP": 48.2}, "polarisation_uC_per_cm2": {"r²SCAN+rVV10": 44.9, "r²SCAN": 43.6, "PBEsol": 45.3, "LDA": 46.8}, "steepest_slope_as_a_field_there_and_back_MV_per_cm": {"r²SCAN+rVV10": [10.6, 7.7], "r²SCAN": [10.4, 8.0], "PBEsol": [10.1, 7.1], "LDA": [9.6, 6.0]}, "reversed_state's_energy_meV_per_formula_unit": {"r²SCAN+rVV10": 22.2, "r²SCAN": 21.5, "PBEsol": 20.0, "LDA": 20.9}, "r²SCAN+rVV10": {"band": "It began as a straight one by the undistorted tetragonal structure, since a band by way of the relaxed tetragonal minimum was higher.", "anions'_mean_travel_against_the_cations_A": 0.495, "effective_charge_of_an_anion_over_that_travel_e": -1.96, "images": {"charge_switched_uC_per_cm2": [0.0, 5.1, 10.8, 17.4, 24.7, 32.2, 45.7, 56.0, 64.9, 71.7, 78.2, 84.3, 89.8], "energy_meV_per_formula_unit": [0.0, 5.4, 17.6, 29.9, 37.2, 39.0, 37.1, 43.2, 48.5, 45.2, 36.3, 26.7, 22.2], "largest_force_left_eV_per_A": 0.06}}, "top": {"r²SCAN+rVV10": {"a_b_c_A": [5.182, 5.075, 5.081], "volume_per_cation_site_A3": 33.41, "by_element": {"Gd": {"coordination": 7.1, "bond_A": 2.306, "bader_charge_e": 2.2}, "Hf": {"coordination": 6.4, "bond_A": 2.129, "bader_charge_e": 2.73}, "Sc": {"coordination": 6.2, "bond_A": 2.126, "bader_charge_e": 2.12}, "O": {"coordination": 3.3, "bond_A": 2.138, "bader_charge_e": -1.37}}, "mean_anion_shifts_from_fluorite_A": {"tetragonal_along_a": 0.247, "polar_along_c": -0.095, "antipolar_along_c": -0.067}}, "gap_eV": {"r²SCAN+rVV10": 4.49, "HSE06": 5.64}}}, "with the layers changing roles": {"motion": "The spacer layers turn polar as the polar ones turn into spacers. Halfway is the Pbcn structure, or the tetragonal one where the antipolar shift vanishes.", "barrier_meV_per_formula_unit": {"r²SCAN+rVV10": 46.0, "r²SCAN": 47.7, "PBEsol": 43.1, "LDA": 39.3, "HSE06": 42.7, "r²SCAN+rVV10 in VASP": 46.3}, "polarisation_uC_per_cm2": {"r²SCAN+rVV10": 45.2, "r²SCAN": 43.6, "PBEsol": 45.1, "LDA": 46.8}, "steepest_slope_as_a_field_there_and_back_MV_per_cm": {"PBEsol": [9.6, 7.7], "LDA": [8.9, 7.2]}, "reversed_state's_energy_meV_per_formula_unit": {"r²SCAN+rVV10": 15.5, "r²SCAN": 15.8, "PBEsol": 17.2, "LDA": 18.0}, "no_field": "In r²SCAN+rVV10 and r²SCAN the band takes another way, or is too irregular for one.", "antipolar_shift_near_halfway_A": {"r²SCAN+rVV10": 0.04, "r²SCAN": 0.04, "PBEsol": 0.03, "LDA": 0.02}, "r²SCAN+rVV10": {"anions'_mean_travel_against_the_cations_A": 0.501, "effective_charge_of_an_anion_over_that_travel_e": -1.95, "images": {"charge_switched_uC_per_cm2": [0.0, 2.5, -0.2, 1.8, 4.6, 8.1, 13.5, 20.0, 33.8, 48.2, 62.6, 64.2, 68.2, 73.8, 79.6, 85.2, 90.5], "energy_meV_per_formula_unit": [0.0, 1.4, 0.9, 0.8, 4.7, 11.7, 32.7, 39.5, 40.1, 45.7, 45.7, 44.1, 38.1, 28.0, 19.0, 15.5], "largest_force_left_eV_per_A": 0.07}}, "top": {"r²SCAN+rVV10": {"a_b_c_A": [5.189, 5.073, 5.079], "volume_per_cation_site_A3": 33.42, "by_element": {"Gd": {"coordination": 7.0, "bond_A": 2.318, "bader_charge_e": 2.2}, "Hf": {"coordination": 6.4, "bond_A": 2.13, "bader_charge_e": 2.73}, "Sc": {"coordination": 5.6, "bond_A": 2.095, "bader_charge_e": 2.11}, "O": {"coordination": 3.3, "bond_A": 2.136, "bader_charge_e": -1.37}}, "mean_anion_shifts_from_fluorite_A": {"tetragonal_along_a": 0.254, "polar_along_c": -0.085, "antipolar_along_c": 0.083}}, "gap_eV": {"r²SCAN+rVV10": 4.56, "HSE06": 5.71}}}, "across the cation planes": {"motion": "The threefold oxygens go on through a plane of cations, by the Pbcm structure. That moves charge the opposite way to the other two routes.", "barrier_meV_per_formula_unit": {"r²SCAN+rVV10": 161.2, "r²SCAN": 171.2, "PBEsol": 160.5, "LDA": 158.5, "HSE06": 186.9, "r²SCAN+rVV10 in VASP": 164.9}, "polarisation_uC_per_cm2": {"r²SCAN+rVV10": 69.3, "r²SCAN": 70.1, "PBEsol": 69.2, "LDA": 69.5}, "steepest_slope_as_a_field_there_and_back_MV_per_cm": {"r²SCAN+rVV10": [20.0, 21.5], "r²SCAN": [21.3, 22.6], "PBEsol": [20.2, 21.7], "LDA": [20.2, 22.0]}, "reversed_state's_energy_meV_per_formula_unit": {"r²SCAN+rVV10": -1.7, "r²SCAN": -1.0, "PBEsol": -1.3, "LDA": -2.6}, "r²SCAN+rVV10": {"anions'_mean_travel_against_the_cations_A": 0.742, "effective_charge_of_an_anion_over_that_travel_e": -2.02, "images": {"charge_switched_uC_per_cm2": [0.0, 7.6, 18.1, 32.5, 49.4, 66.5, 89.2, 107.8, 121.2, 131.1, 138.6], "energy_meV_per_formula_unit": [0.0, 12.7, 55.0, 97.2, 141.8, 160.7, 140.6, 98.2, 42.0, 7.4, -1.7], "largest_force_left_eV_per_A": 0.07}}, "top": {"r²SCAN+rVV10": {"a_b_c_A": [5.268, 4.984, 5.017], "volume_per_cation_site_A3": 32.93, "by_element": {"Gd": {"coordination": 6.2, "bond_A": 2.322, "bader_charge_e": 2.19}, "Hf": {"coordination": 6.2, "bond_A": 2.112, "bader_charge_e": 2.71}, "Sc": {"coordination": 5.5, "bond_A": 2.105, "bader_charge_e": 2.11}, "O": {"coordination": 3.1, "bond_A": 2.108, "bader_charge_e": -1.36}}, "mean_anion_shifts_from_fluorite_A": {"tetragonal_along_a": 0.345, "polar_along_c": 0.598, "antipolar_along_c": 0.598}}, "gap_eV": {"r²SCAN+rVV10": 3.85, "HSE06": 4.92}}}}, "easiest_uniform_route": {"r²SCAN+rVV10": "with the layers changing roles", "r²SCAN": "with the layers changing roles", "PBEsol": "with the layers changing roles or by the tetragonal structure (within 2 meV)", "HSE06": "with the layers changing roles", "r²SCAN+rVV10 in VASP": "with the layers changing roles or by the tetragonal structure (within 2 meV)"}, "lowest_free_path_found": {"search": "PET-MAD relaxed 14 paths, towards 3 reversed states. The one that was kept, by its r²SCAN+rVV10 top, began as the route by the tetragonal structure, taken as a moving front. It has 2 high summits in PET-MAD, of which r²SCAN+rVV10 refined 1.", "barrier_meV_per_formula_unit": {"r²SCAN+rVV10": 38.0, "r²SCAN": 39.3, "PBEsol": 34.6, "LDA": 28.3, "HSE06": 36.2, "r²SCAN+rVV10 in VASP": 37.0}, "r²SCAN+rVV10": {"barrier_eV_per_cell": 1.22, "barrier_over_the_lowest_uniform_one": 0.83, "rows_of_oxygen_at_the_top": {"under a fifth of the way": 0, "on their way": 7, "over four fifths of the way": 1}}, "top": {"r²SCAN+rVV10": {"a_b_c_A": [5.161, 5.078, 5.088], "volume_per_cation_site_A3": 33.33, "by_element": {"Gd": {"coordination": 7.2, "bond_A": 2.316, "bader_charge_e": 2.21}, "Hf": {"coordination": 6.5, "bond_A": 2.132, "bader_charge_e": 2.73}, "Sc": {"coordination": 6.3, "bond_A": 2.136, "bader_charge_e": 2.12}, "O": {"coordination": 3.4, "bond_A": 2.141, "bader_charge_e": -1.37}}, "mean_anion_shifts_from_fluorite_A": {"tetragonal_along_a": 0.232, "polar_along_c": -0.098, "antipolar_along_c": -0.074}}, "gap_eV": {"r²SCAN+rVV10": 4.75, "HSE06": 5.92}}}, "changes": {"from": "HfO2, stress-free", "the barrier to uniform reversal by the tetragonal structure, in meV per formula unit": {"r²SCAN+rVV10": -36.9, "r²SCAN": -33.8, "PBEsol": -35.3, "LDA": -39.9, "HSE06": -34.7, "methods_agree_on_the_sign": "yes"}, "the barrier to uniform reversal with the layers changing roles, in meV per formula unit": "Not compared, as the two cases' bands pass by different structures halfway.", "the barrier to uniform reversal across the cation planes, in meV per formula unit": {"r²SCAN+rVV10": -6.5, "r²SCAN": -10.8, "PBEsol": -10.0, "LDA": -7.7, "HSE06": -13.2, "methods_agree_on_the_sign": "yes"}, "the barrier on the lowest free path found, in meV per formula unit": {"methods_agree_on_the_sign": "yes", "note": "The two paths lead to different reversed states, by different routes, which the methods can rank differently."}, "the polarisation that reverses by the tetragonal structure, in μC/cm²": {"r²SCAN+rVV10": -9.0, "r²SCAN": -8.6, "PBEsol": -9.1, "LDA": -10.1, "methods_agree_on_the_sign": "yes"}, "the polarisation that reverses across the cation planes, in μC/cm²": {"r²SCAN+rVV10": 1.1, "r²SCAN": 0.8, "PBEsol": 1.5, "LDA": 2.1, "methods_agree_on_the_sign": "yes"}}, "r²SCAN+rVV10_structure_at_the_top_with_the_layers_changing_roles": {"cell_A": [[10.378, 0.0, 0.0], [0.0, 10.146, 0.0], [0.0, 0.0, 10.157]], "fractional_positions": {"Gd": "0.9980 0.0012 0.0206; 0.5041 0.5184 0.5293", "Hf": "0.0082 0.9964 0.5249; 0.9972 0.2561 0.2707; 0.9873 0.2535 0.7744; 0.0010 0.5038 0.0205; 0.0103 0.4987 0.5228; 0.9982 0.7573 0.2674; 0.9959 0.7539 0.7746; 0.2457 0.0063 0.2699; 0.2398 0.0066 0.7817; 0.2579 0.2613 0.0325; 0.2369 0.2457 0.5212; 0.2434 0.4889 0.7799; 0.2571 0.7528 0.0204; 0.2424 0.7362 0.5072; 0.5014 0.9883 0.0152; 0.5246 0.0009 0.5194; 0.5093 0.2364 0.2505; 0.4931 0.2441 0.7697; 0.5033 0.5028 0.0210; 0.4934 0.7584 0.2751; 0.7507 0.0044 0.2724; 0.7389 0.9918 0.7749; 0.7577 0.2594 0.0277; 0.7589 0.2598 0.5244; 0.7409 0.5012 0.2749; 0.7372 0.4906 0.7790; 0.7568 0.7497 0.0218; 0.7647 0.7518 0.5179", "Sc": "0.2358 0.5087 0.2599; 0.5060 0.7508 0.7792", "O": "0.1535 0.1336 0.1437; 0.0989 0.1297 0.3897; 0.1579 0.1012 0.6257; 0.0975 0.1178 0.8662; 0.1032 0.3788 0.1446; 0.1577 0.3836 0.3994; 0.1008 0.3589 0.6460; 0.1435 0.3670 0.8995; 0.1506 0.6256 0.1273; 0.1014 0.6340 0.3894; 0.1699 0.5931 0.6253; 0.0945 0.6101 0.8736; 0.1157 0.8760 0.1568; 0.1512 0.8862 0.3991; 0.1218 0.8587 0.6442; 0.1438 0.8638 0.8940; 0.4017 0.1280 0.1273; 0.3535 0.1722 0.3766; 0.4014 0.0939 0.6466; 0.3385 0.1415 0.8877; 0.3626 0.3793 0.1623; 0.3536 0.3689 0.6354; 0.3959 0.3787 0.8942; 0.4100 0.6420 0.1331; 0.3536 0.6202 0.3824; 0.3975 0.6996 0.6277; 0.3449 0.6235 0.8911; 0.3551 0.8852 0.1431; 0.3963 0.8889 0.4048; 0.3894 0.8853 0.8794; 0.6466 0.1208 0.1337; 0.6015 0.1185 0.3799; 0.6603 0.1196 0.6301; 0.5872 0.1063 0.8762; 0.6090 0.3711 0.1431; 0.6353 0.3732 0.3941; 0.6097 0.3648 0.6558; 0.6409 0.3611 0.8997; 0.6608 0.6085 0.1225; 0.6094 0.6343 0.3733; 0.6683 0.6212 0.6346; 0.5950 0.6067 0.8784; 0.6018 0.8685 0.1451; 0.6543 0.8783 0.3973; 0.6060 0.8754 0.6485; 0.6413 0.8668 0.9008; 0.8921 0.1460 0.1433; 0.8468 0.1349 0.3860; 0.9121 0.1477 0.6244; 0.8377 0.1355 0.8807; 0.8559 0.3926 0.1464; 0.8983 0.3796 0.3977; 0.8567 0.3946 0.6453; 0.8911 0.3784 0.9002; 0.9095 0.6440 0.1280; 0.8528 0.6305 0.3809; 0.9234 0.6507 0.6211; 0.8472 0.6273 0.8824; 0.8493 0.8785 0.1504; 0.9028 0.8808 0.3948; 0.8607 0.8924 0.6416; 0.8826 0.8718 0.8879"}}, "run_times": ["tighter r²SCAN+rVV10 relaxations of the phases in our DFT code, 13 runs (94 atoms): 65 to 222 s each on 8 vCPUs (AMD EPYC, Intel Xeon).", "one route's r²SCAN+rVV10 relaxations and elastic bands in our DFT code, with starts and steps from PET-MAD, 4 runs (94 atoms): 1,259 to 3,488 s each on 8 vCPUs (AMD EPYC, Intel Xeon).", "a search for paths with PET-MAD, and its r²SCAN+rVV10 saddles in our DFT code, 2 runs (94 atoms): 1,331 to 1,858 s each on 16 vCPUs (Intel Xeon).", "r²SCAN+rVV10 single points in our DFT code, with a search for lower electronic states and Bader charges (94 atoms): 2,076 s on 8 vCPUs (AMD EPYC).", "the phases, bands and saddle relaxed again in r²SCAN, in our DFT code, with steps from PET-MAD (94 atoms): 2,609 s on 8 vCPUs (AMD EPYC).", "tighter r²SCAN relaxations of the phases in our DFT code (94 atoms): 308 s on 8 vCPUs (Intel Xeon).", "r²SCAN single points in our DFT code, with a search for lower electronic states (94 atoms): 2,677 s on 8 vCPUs (Intel Xeon).", "the phases, bands and saddle relaxed again in PBEsol, in our DFT code, with steps from PET-MAD (94 atoms): 3,299 s on 8 vCPUs (Intel Xeon).", "tighter PBEsol relaxations of the phases in our DFT code (94 atoms): 241 s on 8 vCPUs (Intel Xeon).", "PBEsol single points in our DFT code, with a search for lower electronic states (94 atoms): 1,676 s on 8 vCPUs (Intel Xeon).", "the phases, bands and saddle relaxed again in LDA, in our DFT code, with steps from PET-MAD (94 atoms): 1,629 s on 8 vCPUs (Intel Xeon).", "tighter LDA relaxations of the phases in our DFT code (94 atoms): 152 s on 8 vCPUs (Intel Xeon).", "LDA single points in our DFT code, with a search for lower electronic states (94 atoms): 756 s on 8 vCPUs (Intel Xeon).", "HSE06 single points in our DFT code, with a search for lower electronic states (94 atoms): 8,612 s on 16 vCPUs (Intel Xeon).", "r²SCAN+rVV10 single points in our DFT code, with a search for lower electronic states and Berry phases (94 atoms): 6,931 s on 8 vCPUs (Intel Xeon).", "r²SCAN single points in our DFT code, with a search for lower electronic states and Berry phases (94 atoms): 4,044 s on 8 vCPUs (Intel Xeon).", "PBEsol single points in our DFT code, with a search for lower electronic states and Berry phases (94 atoms): 1,481 s on 8 vCPUs (Intel Xeon).", "LDA single points in our DFT code, with a search for lower electronic states and Berry phases (94 atoms): 1,294 s on 8 vCPUs (Intel Xeon).", "r²SCAN+rVV10 single points in our DFT code, with a search for lower electronic states, 2 runs (94 atoms): 217 to 538 s each on 8 vCPUs (Intel Xeon)."]}